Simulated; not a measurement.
{"title": "Si₂H₆(g) → SiH₃* + SiH₃*, at an atom of a step's edge and a top atom bonded to it (bare Si and bare C) on otherwise H-covered 4H-SiC(000-1) with bilayer steps", "sort": "dissociative adsorption", "process": "epitaxy on 4H-SiC from the vapour, or its doping, pretreatment or contamination", "equation": "Si₂H₆(g) → SiH₃* + SiH₃*", "surface": "H-covered 4H-SiC(000-1) with bilayer steps: the face that ends in C, with a strip of the top bilayer, four zigzag chains wide, that runs along ⟨11-20⟩ and repeats every eight. The slab is two atomic layers thinner between the strips. The site is at the edge that ends in atoms with one dangling bond each. At the other edge, a top atom of Si is bonded to the lower terrace, and one of C bears two H. The terraces are far narrower than an off-axis wafer's, and only one of the polytype's two sorts of bilayer is on top. Each dangling bond bears H, except at the reacting site. The site is an atom of a step's edge and a top atom bonded to it (Si and C), which are bare. What it costs to uncover a site isn't counted. In the equation, * marks a group on the surface.", "molecules": ["disilane"], "series": [{"series": "dissociative adsorption, as the reaction changes (crystal: 4H-SiC; face: (000-1) with bilayer steps; cover of the other sites: H; at an atom of a step's edge and a top atom bonded to it (bare Si and bare C))", "what_changes": "the reaction", "here": "Si₂H₆(g) → SiH₃* + SiH₃*"}, {"series": "dissociative adsorption, as the site changes (reaction: Si₂H₆(g) → SiH₃* + SiH₃*; crystal: 4H-SiC; face: (000-1) with bilayer steps; cover of the other sites: H)", "what_changes": "the site", "here": "at an atom of a step's edge and a top atom bonded to it (bare Si and bare C)"}, {"series": "dissociative adsorption, as the face changes (reaction: Si₂H₆(g) → SiH₃* + SiH₃*; crystal: 4H-SiC; cover of the other sites: H; site: an atom of a step's edge and a top atom bonded to it)", "what_changes": "the face", "here": "(000-1) with bilayer steps, at an atom of a step's edge and a top atom bonded to it (bare Si and bare C)"}], "method": {"slab": "The slab has 6 atomic layers, and was built at the bulk's r²SCAN+rVV10 lattice constants. Its lowest two layers are held, as is the underside's ending of H. The top's reconstruction and cover were chosen, and weren't tested against others. For this record DFT relaxed all but the 96 held atoms of the slab's 230 (Si₈₀C₈₀H₇₀), in a periodic cell of 12.30 by 21.30 Å at 90° (2.62 nm²) that is 25 Å high.", "dft": "Plane-wave PAW DFT in our DFT code, with a cutoff of 510 eV (around which the plane waves fade out), the single k-point (0.25, 0.25), Gaussian smearing of 0.02 eV and a dipole correction. Each gas is one molecule in a box, at the same cutoff. Structures were converged on r²SCAN+rVV10's own forces, to 0.03 eV/Å unless a doubt says otherwise, by our optimiser, in which a learned potential only chooses the next point. Each energy is then a single point with a search for lower electronic states, magnetic ones included. The values in HSE06-D3(BJ), rev-vdW-DF2, RPBE and ωB97M-V are such single points on r²SCAN+rVV10's structures, and not those methods' own minima or saddles. RPBE has no dispersion term, so can put a state that dispersion binds, as it does a large adsorbed molecule, far too high.", "search": "Paths were searched with the potential PET-MAD (PET-MAD-S 1.6, learned from r²SCAN without spin), with D3(BJ) added. From 2 choices of reacting atoms it relaxed 97 poses with the bonds half made, tried to climb from 6 of them to saddles, and drove the bonds from 10 other starts, and found 9 paths, repeats included. The choices were of these sorts: SiH₃ goes to the Si atom and SiH₃ to the C atom; SiH₃ goes to the C atom and SiH₃ to the Si atom. 2 of the lowest paths were then tried in DFT. The record gives one that runs downhill from the gas if there is one, and otherwise the lowest, preferring those without side reactions. Each saddle has a negative curvature in DFT, and was followed down on both sides. A lower path, or another reaction altogether, may exist. Any barrier between the gas and the path's start wasn't searched for in DFT.", "zero_point_terms": "They are harmonic, from the vibrations of 18 atoms at and around the reacting bonds, with all the others held. Each is for r²SCAN+rVV10's own states, and needn't suit a method whose value is between others.", "warnings": "The optimiser's points go through the program's interface for dynamics, which can warn of a trajectory's energy whenever the search jumps to an unrelated structure. A real change of electronic state at a given structure shows against its single point, and is then listed as a doubt."}, "known_errors": ["This sort of step missed our check against measurements. Against 3 measured activation energies of hydrides' and HCl's sticking on Si(001) and Ge(001), with zero-point terms added and the lowest of our mechanisms for each, r²SCAN+rVV10 was off by 0.33 eV on average (98% of their mean size), and too low in each. On the same structures the error was 0.26 eV (77%) in HSE06-D3(BJ), 0.21 eV (62%) in rev-vdW-DF2, 0.19 eV (57%) in RPBE. An apparent activation energy of sticking is only a rough measure of the saddle's energy from the gas.", "In 94 random steps of this kind, a second search with two to four times the tries found a path more than 0.1 eV lower, or one with no barrier, in 6, where barriers averaged 1.0 eV. Six slower ones hadn't ended, and neither search can find a mechanism that wasn't among its routes.", "On our structures, mostly of non-metals, VASP's single points repeated 133 of r²SCAN+rVV10's barriers to 0.008 eV on average (1% of their mean size), and 159 reaction energies to 0.012 eV (1%). A finer k-mesh moved such values by under 0.01 eV on average (under 1%), and by 0.17 eV at most.", "Energies are electronic ones, extrapolated to no smearing, with no zero-point, thermal or entropy terms and no spin–orbit coupling. They hold for this slab and coverage, and the slab's size wasn't varied for this case."], "doubts": ["Some of these results are doubtful; see the notes after them."], "reacting_bonds": {"site_and_mechanism": "SiH₃ goes to the C atom and SiH₃ to the Si atom", "bonds_to_form": ["Si231–C2", "Si232–Si19"], "bonds_to_break": ["Si231–Si232"]}, "outcome": "One saddle was found on the path.", "values": [{"quantity": "barrier", "definition": "The energy of the saddle less that of the path's start.", "eV": {"r²SCAN+rVV10": 0.04, "HSE06-D3(BJ)": 0.01, "rev-vdW-DF2": 0.02, "RPBE": 0.07, "ωB97M-V": 0.02}, "agreement": "The slab's 4 methods with dispersion span 0.03 eV.", "zero_point_term_to_add_eV": {"r²SCAN+rVV10": -0.02}}, {"quantity": "saddle's energy from the gas", "definition": "The energy of the saddle less that of the reactants apart. It's negative where the saddle lies below the gas's level.", "eV": {"r²SCAN+rVV10": -0.55, "HSE06-D3(BJ)": -0.84, "rev-vdW-DF2": -0.52, "RPBE": 0.37, "ωB97M-V": -0.63}, "agreement": "The slab's 4 methods with dispersion agree on the sign, and span 0.32 eV, or 58% of r²SCAN+rVV10's value. RPBE, without dispersion, has the opposite sign to r²SCAN+rVV10.", "zero_point_term_to_add_eV": {"r²SCAN+rVV10": 0.02}}, {"quantity": "reverse barrier, with further reactions", "definition": "The energy of the saddle less that of the path's end. It isn't that of the equation as written, since other bonds have changed too (in the path's end, Si19–H233 formed).", "eV": {"r²SCAN+rVV10": 0.94, "HSE06-D3(BJ)": 1.02, "rev-vdW-DF2": 0.95, "RPBE": 0.78, "ωB97M-V": 1.18}, "agreement": "The slab's 4 methods with dispersion span 0.24 eV, or 26% of r²SCAN+rVV10's value.", "zero_point_term_to_add_eV": {"r²SCAN+rVV10": -0.04}}, {"quantity": "largest rise", "definition": "Each method's own largest rise from one state to a later one, between the reactants and the products, among the states that it calculated. In r²SCAN+rVV10 it's from the path's start to the saddle.", "eV": {"r²SCAN+rVV10": 0.04, "HSE06-D3(BJ)": 0.01, "rev-vdW-DF2": 0.02, "RPBE": 0.37, "ωB97M-V": 0.02}, "agreement": "The slab's 4 methods with dispersion span 0.03 eV.", "zero_point_term_to_add_eV": {"r²SCAN+rVV10": -0.02}}, {"quantity": "adsorption energy", "definition": "The energy of the path's start less that of the reactants apart. It's negative where the gas binds, before it reacts. Only places near the reacting sites were searched.", "eV": {"r²SCAN+rVV10": -0.58, "HSE06-D3(BJ)": -0.85, "rev-vdW-DF2": -0.54, "RPBE": 0.3, "ωB97M-V": -0.65}, "agreement": "The slab's 4 methods with dispersion agree on the sign, and span 0.31 eV, or 53% of r²SCAN+rVV10's value. RPBE, without dispersion, has the opposite sign to r²SCAN+rVV10.", "zero_point_term_to_add_eV": {"r²SCAN+rVV10": 0.03}}, {"quantity": "reaction energy, with further reactions", "definition": "The energy of the path's end less that of the reactants apart. It's negative where the step releases energy. The product is the minimum in which this path ends, and may not be the lowest. It isn't that of the equation as written, since other bonds have changed too (in the path's end, Si19–H233 formed).", "eV": {"r²SCAN+rVV10": -1.49, "HSE06-D3(BJ)": -1.86, "rev-vdW-DF2": -1.47, "RPBE": -0.41, "ωB97M-V": -1.81}, "agreement": "The slab's 4 methods with dispersion agree on the sign, and span 0.39 eV, or 26% of r²SCAN+rVV10's value. RPBE, without dispersion, has the same sign as r²SCAN+rVV10.", "zero_point_term_to_add_eV": {"r²SCAN+rVV10": 0.06}}, {"quantity": "reaction energy to the lowest product found", "definition": "The same equation's energy, to the lowest product of a separate search over sites and conformers, which a learned potential proposed and DFT relaxed. No path to that product was calculated. This case's series take this value. Its route or site, before it relaxed: SiH₃ goes to the Si atom and SiH₃ to the C atom. In it C2 is bonded to Si232, Si18, Si19 and Si22; Si19 is bonded to C3, C2, C47 and Si231; Si231 is bonded to H238, H237, H236 and Si19; Si232 is bonded to H234, H235, H233 and C2.", "eV": {"r²SCAN+rVV10": -3.0, "HSE06-D3(BJ)": -3.33, "rev-vdW-DF2": -2.87, "RPBE": -1.82, "ωB97M-V": -3.22}, "agreement": "The slab's 4 methods with dispersion agree on the sign, and span 0.46 eV, or 15% of r²SCAN+rVV10's value. RPBE, without dispersion, has the same sign as r²SCAN+rVV10."}], "rate_constants": {"about": "log₁₀ of rates in s⁻¹ over one saddle at one site, by harmonic transition-state theory. Each takes its method's energies, and r²SCAN+rVV10's quantum vibrations of the atoms that the zero-point terms cover, with those under 50 cm⁻¹ raised to that. The spread is that of the methods with dispersion. It isn't the whole error, since tunnelling, other paths, anharmonic motion and the other atoms' entropy are left out. None is given where a barrier is too low for the theory, or from a molecule that the method binds by under 3kT. They haven't been checked against measurements, and aren't rates of growth or etching.", "tables": [{"of": "From the gas over the saddle. It's for a free site and an ideal gas at 1 Torr, and holds while adsorbed molecules mostly desorb again. None is given where they would mostly fill the site.", "rates": [{"celsius": 1100, "log10_per_second": {"r²SCAN+rVV10": 2.9, "HSE06-D3(BJ)": 4.0, "rev-vdW-DF2": 2.8, "RPBE": -0.5, "ωB97M-V": 3.2}, "spread_in_decades": 1.2}, {"celsius": 1350, "log10_per_second": {"r²SCAN+rVV10": 2.7, "HSE06-D3(BJ)": 3.6, "rev-vdW-DF2": 2.6, "RPBE": -0.2, "ωB97M-V": 2.9}, "spread_in_decades": 1.0}, {"celsius": 1600, "log10_per_second": {"r²SCAN+rVV10": 2.6, "HSE06-D3(BJ)": 3.4, "rev-vdW-DF2": 2.5, "RPBE": 0.1, "ωB97M-V": 2.8}, "spread_in_decades": 0.9}]}]}, "states": {"about": "All of these are r²SCAN+rVV10's, unless a key names another method. An atom's number is its place in the cell, and a bonded neighbour is any atom within about 1.3 times the sum of the covalent radii, which at a saddle can be a mere contact. Energies count from the surface before the step, with any arriving gas far away. An imaginary wavenumber is from DFT's curvature along a direction that the optimiser's model gave, so its size is a lower limit. Stiff vibrations are the harmonic ones above 1300 cm⁻¹, of the atoms around the reacting bonds alone. Bader's charges are left out where their basins were doubtful, and on a slab with covalent bonds between like atoms, where their signs can mislead. Löwdin's are on another scale, and are too positive by the electrons that their orbitals miss, as their mean shows. A slab's gap and edges are those of the whole thin slab at its k-points, surface states and underside included, so they aren't the material's own. Those points omit Γ, so they can overstate even the slab's gap, and serve only to compare states. Where a molecule has no bound empty level, its LUMO is a state of its box. The dipole is the whole cell's, and is positive where its positive end is on top.", "in_order": [{"state": "the surface before the step", "is": "a minimum", "stiff_vibrations_per_cm": [2124, 3048], "bonded_neighbours_Å": {"C2": "Si19 1.74, Si18 1.82, Si22 1.85", "Si19": "C2 1.74, C3 1.83, C47 1.83"}, "loewdin_charges_e": {"C2": -1.05, "Si19": 1.15, "mean of all atoms": 0.04}, "gap_eV": {"r²SCAN+rVV10": 2.13, "HSE06-D3(BJ)": 2.8}, "band_edges_from_the_vacuum_eV": {"r²SCAN+rVV10": {"highest_filled": -4.41, "lowest_empty": -2.27}, "HSE06-D3(BJ)": {"highest_filled": -4.8, "lowest_empty": -2.0}}, "dipole_e_Å": 2.28}, {"state": "the arriving gas", "is": "a molecule of Si₂H₆", "lengths_Å": {"Si231–Si232": 2.34}, "stiff_vibrations_per_cm": [2209, 2214, 2215, 2216, 2224, 2225], "bonded_neighbours_Å": {"Si231": "H236 1.48, H237 1.48, H238 1.48, Si232 2.34", "Si232": "H235 1.48, H234 1.48, H233 1.48, Si231 2.34"}, "loewdin_charges_e": {"Si231": 0.4, "Si232": 0.4, "mean of all atoms": 0.05}, "homo_lumo_gap_eV": {"r²SCAN+rVV10": 7.19, "HSE06-D3(BJ)": 7.45}}, {"state": "the path's start", "is": "a minimum", "energy_eV": -0.58, "lengths_Å": {"Si231–C2": 2.3, "Si232–Si19": 2.86, "Si231–Si232": 2.34}, "stiff_vibrations_per_cm": [1682, 1804, 2094, 2135, 2168, 2185, 2205, 3022], "bonded_neighbours_Å": {"C2": "Si19 1.79, Si18 1.84, Si22 1.86, Si231 2.30", "Si19": "H233 1.76, C2 1.79, C3 1.84, C47 1.84, Si232 2.86", "Si231": "H238 1.49, H237 1.49, H236 1.56, C2 2.30, Si232 2.34", "Si232": "H234 1.49, H235 1.49, H233 1.60, Si231 2.34, Si19 2.86"}, "loewdin_charges_e": {"C2": -1.05, "Si19": 1.12, "Si231": 0.47, "Si232": 0.45, "mean of all atoms": 0.04}, "gap_eV": {"r²SCAN+rVV10": 2.57, "HSE06-D3(BJ)": 3.2}, "dipole_e_Å": 1.93, "other_bonds_since_the_reactants": "Si19–H233 formed"}, {"state": "the saddle", "is": "a saddle", "energy_eV": -0.55, "lengths_Å": {"Si231–C2": 2.11, "Si232–Si19": 2.78, "Si231–Si232": 2.43}, "angles_deg": {"Si232–Si231–C2": 84, "Si231–Si232–Si19": 74}, "imaginary_wavenumber_per_cm": 207, "stiff_vibrations_per_cm": [1581, 1781, 2044, 2104, 2147, 2153, 2173, 3031], "bonded_neighbours_Å": {"C2": "Si19 1.81, Si18 1.86, Si22 1.88, Si231 2.11", "Si19": "H233 1.70, C2 1.81, C3 1.84, C47 1.85, Si232 2.78", "Si231": "H237 1.49, H238 1.51, H236 1.55, C2 2.11, Si232 2.43", "Si232": "H235 1.49, H234 1.49, H233 1.64, Si231 2.43, Si19 2.78"}, "loewdin_charges_e": {"C2": -1.03, "Si19": 1.11, "Si231": 0.52, "Si232": 0.38, "mean of all atoms": 0.04}, "gap_eV": {"r²SCAN+rVV10": 2.55, "HSE06-D3(BJ)": 3.18}, "dipole_e_Å": 1.86, "other_bonds_since_the_reactants": "Si19–H233 formed"}, {"state": "the path's end", "is": "a minimum", "energy_eV": -1.49, "lengths_Å": {"Si231–C2": 1.88, "Si232–Si19": 2.82, "Si231–Si232": 3.46}, "stiff_vibrations_per_cm": [1768, 2034, 2041, 2166, 2170, 2220, 2227, 3033], "bonded_neighbours_Å": {"C2": "Si19 1.86, Si231 1.88, Si18 1.89, Si22 1.91", "Si19": "H233 1.60, C3 1.85, C2 1.86, C47 1.88, Si232 2.82", "Si231": "H237 1.48, H236 1.48, H238 1.49, C2 1.88", "Si232": "H234 1.52, H235 1.52, H233 1.68, Si19 2.82"}, "loewdin_charges_e": {"C2": -1.01, "Si19": 1.08, "Si231": 0.67, "Si232": 0.04, "mean of all atoms": 0.04}, "gap_eV": {"r²SCAN+rVV10": 3.22, "HSE06-D3(BJ)": 3.85}, "dipole_e_Å": 2.02, "other_bonds_since_the_reactants": "Si19–H233 formed"}]}, "structures": {"about": "Positions in Å of the reacting groups and the atoms that hold them, with the vacuum along +z. The slab is periodic in its plane, so two bonded atoms may be printed a cell apart. The minima and saddles are r²SCAN+rVV10's.", "the path's start": "C2 4.61 9.74 13.17; C3 7.69 9.73 13.12; Si18 3.10 8.90 12.52; Si19 6.11 9.07 12.45; Si22 4.61 11.49 12.56; C47 6.16 8.87 10.62; Si231 4.79 9.18 15.39; Si232 5.83 7.23 14.62; H233 6.15 7.43 13.06; H234 7.19 6.92 15.13; H235 5.08 5.94 14.57; H236 4.97 8.59 16.82; H237 5.64 10.38 15.61; H238 3.30 9.28 15.47", "the saddle": "C2 4.61 9.73 13.18; C3 7.69 9.73 13.12; Si18 3.09 8.89 12.52; Si19 6.12 9.03 12.46; Si22 4.60 11.50 12.55; C47 6.15 8.87 10.62; Si231 4.72 9.39 15.25; Si232 5.77 7.29 14.61; H233 6.19 7.44 13.03; H234 7.10 6.88 15.14; H235 5.00 6.02 14.46; H236 4.67 8.70 16.65; H237 5.83 10.34 15.56; H238 3.36 10.02 15.44", "the path's end": "C2 4.61 9.72 13.19; C3 7.70 9.72 13.12; Si18 3.07 8.86 12.51; Si19 6.14 8.93 12.52; Si22 4.61 11.52 12.53; C47 6.15 8.88 10.65; Si231 4.52 9.74 15.07; Si232 6.26 6.82 14.40; H233 6.09 7.36 12.81; H234 7.32 5.92 13.78; H235 5.09 5.95 14.00; H236 3.88 8.52 15.60; H237 5.84 9.96 15.71; H238 3.67 10.88 15.51"}, "notes_on_the_results": {"doubts": ["At the path's end one of a fragment's own H atoms bridges to its site. The equation's product has no such bridge, and the way on to it wasn't calculated.", "By the path's end, Si19–H233 formed too. The equation doesn't show that, and the energies include it."]}, "run_times": ["relaxations with the learned potential PET-MAD and D3(BJ) (230 atoms): 66 s on 8 vCPUs (AMD EPYC).", "search for the step's paths with the learned potential PET-MAD and D3(BJ) (238 atoms): 4,685 s on 16 vCPUs (AMD EPYC).", "r²SCAN+rVV10 relaxation in our DFT code, with the learned potential PET-MAD choosing the steps, 7 runs (230 to 238 atoms): 122 to 297 s each on 16 vCPUs (Intel Xeon).", "r²SCAN+rVV10 single point in our DFT code, with a search for lower electronic states, 10 runs (230 to 238 atoms): 148 to 556 s each on 16 vCPUs (AMD EPYC, Intel Xeon).", "r²SCAN+rVV10 relaxation of a molecule in our DFT code, with the learned potential PET-MAD choosing the steps (8 atoms): 16 s on 8 vCPUs (AMD EPYC).", "r²SCAN+rVV10 single point of a molecule in our DFT code, with a search for lower electronic states (8 atoms): 25 s on 8 vCPUs (AMD EPYC).", "r²SCAN+rVV10 search for saddles and their ends in our DFT code, with the learned potential PET-MAD choosing the steps (238 atoms): 1,904 s on 16 vCPUs (AMD EPYC 9755).", "rev-vdW-DF2 single point of a molecule in our DFT code, with a search for lower electronic states (8 atoms): 11 s on 8 vCPUs (AMD EPYC).", "RPBE single point of a molecule in our DFT code, with a search for lower electronic states (8 atoms): 6 s on 8 vCPUs (AMD EPYC).", "HSE06-D3(BJ) single point of a molecule in our DFT code, with a search for lower electronic states (8 atoms): 13 s on 8 vCPUs (AMD EPYC).", "ωB97M-V single point of a molecule in our DFT code, with a search for lower electronic states (8 atoms): 54 s on 8 vCPUs (AMD EPYC).", "rev-vdW-DF2 single point in our DFT code, with a search for lower electronic states, 2 runs (230 to 238 atoms): 135 to 175 s each on 16 vCPUs (AMD EPYC, Intel Xeon).", "RPBE single point in our DFT code, with a search for lower electronic states, 2 runs (230 to 238 atoms): 103 to 126 s each on 16 vCPUs (AMD EPYC, Intel Xeon).", "HSE06-D3(BJ) single point in our DFT code, with a search for lower electronic states (230 atoms): 30 s on one H200.", "ωB97M-V single point in our DFT code, with a search for lower electronic states (230 atoms): 111 s on one H200.", "rev-vdW-DF2 single points on 3 structures in our DFT code, with a search for lower electronic states (238 atoms): 430 s on 16 vCPUs (Intel Xeon).", "RPBE single points on 3 structures in our DFT code, with a search for lower electronic states (238 atoms): 348 s on 16 vCPUs (Intel Xeon).", "HSE06-D3(BJ) single points on 3 structures in our DFT code, with a search for lower electronic states (238 atoms): 3,710 s on 16 vCPUs (AMD EPYC).", "a run of our DFT code that needed more memory (238 atoms): 2,061 s on 16 vCPUs (Intel Xeon).", "ωB97M-V single points on 3 structures in our DFT code, with a search for lower electronic states (238 atoms): 18,407 s on 32 vCPUs (Intel Xeon).", "r²SCAN+rVV10 force constants by finite differences in our DFT code, 4 runs (230 to 238 atoms): 950 to 4,365 s each on 16 vCPUs (AMD EPYC, AMD EPYC 9755, Intel Xeon).", "r²SCAN+rVV10 force constants by finite differences in our DFT code (8 atoms): 80 s on 8 vCPUs (AMD EPYC).", "search for the lowest product with the learned potential PET-MAD and D3(BJ) (238 atoms): 734 s on 16 vCPUs (AMD EPYC).", "HSE06-D3(BJ) single point in our DFT code, with a search for lower electronic states (238 atoms): 40 s on one H100.", "ωB97M-V single point in our DFT code, with a search for lower electronic states (238 atoms): 91 s on one H100."]}